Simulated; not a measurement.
{"reaction": "[AsO₃(C₆H₅O₂)]²⁻ + 2 H⁺ + 2 e⁻ ⇌ [AsO(C₆H₄O₂)(OH)]²⁻ + H₂O", "what": "Reduction of As(V) with 1 × catecholate, at a net charge of −2, to As(III), with a proton for each electron", "ligand": {"name": "catecholate", "as_a_neutral_molecule": "C₆H₆O₂", "SMILES_without_its_movable_protons,_and_with_its_donors_numbered": "[O-:1]c1ccccc1[O-:2]"}, "about": "An equilibrium in water at 25 °C and infinite dilution, of the sort that decides what wet etches, cleans and polishes dissolve and keep in solution. A complex here has one central atom, and is given in its lowest form found, with whatever number of bound waters that has. Ions and ligands are crossed to fill series, so many of these species would really precipitate, polymerise or react further, or form too slowly to be seen, and none of that is considered.", "series": ["Reduction of M(V) with 1 × catecholate, at a net charge of −2, to M(III), with a proton for each electron", "Reduction of As(V) with 1 × L, at a net charge of −2, to As(III), with a proton for each electron", "Reduction of As(V) with n × catecholate, at a net charge of −2, to As(III), with a proton for each electron", "Reduction of As(V) with 1 × catecholate, at a net charge of q, to As(III), with a proton for each electron"], "method": {"solvent": "There are two models of the water, both inside a continuum. The fuller one gives each solute 12 explicit outer waters, beyond any that are bound to its centre. The other has no outer waters. The continuum has no hydrogen bonds, and hydrates small or highly charged ions too weakly, so without outer waters a reaction that neutralises charge is often too favourable by many powers of ten.", "structures": "The learned potential OrbMol-v2, with a cheap continuum and corrections from DFT, searched the number of bound waters, the donors, the protons' places, the shape and the conformation. The lowest forms were then relaxed in B3LYP-D4 by PySCF, in C-PCM water with SMD's radii, with def2-SVP on H to F, def2-TZVP on heavier atoms (less the main groups' f functions), and diffuse functions on N, chalcogens and halogens. They were ranked by their free energy in ωB97M-V, the main method, less 8 kJ/mol for each bound water, which is our estimate of its gain from outer waters. The lowest was given outer waters, as were any close second and any likely form with one or two more bound waters, which may last only among outer ones. The lowest of those was then taken, by that method and the potential's vibrations, or by DFT's own where those were in doubt. It's used in every method. The model with no outer waters uses the form from which that cluster was begun, which needn't be its own lowest. Except under its clusters, a species is described below as it is with no outer waters.", "outer_waters": "The learned potential searched about 250 arrangements of the outer waters on that form, and B3LYP-D4 relaxed the whole of the likeliest cluster in which the solute keeps its protons and ligands. Its vibrations are from one-sided differences of DFT's forces, less the potential's estimate of their anharmonic error. A solute X has the chemical potential of X(H₂O)₁₂, less that of (H₂O)₁₂ at a twelfth of the liquid's concentration. One minimum so stands for the liquid's many arrangements. Bound waters may come off as it relaxes, which leaves more than 12 outer ones, and those further ones are subtracted at water's own chemical potential. The solute's conformation isn't searched again among the waters, so it may keep an inner hydrogen bond that they would really open. A free ligand, or an ion with only water's ligands, usually has the mean of two or three independent searches. Any CCSD(T) value with outer waters is ωB97M-V's, plus what CCSD(T) changes in the reaction without them, in which each proton is for this counted as H₃O⁺ less H₂O. There is none if a species has another form among the waters.", "free_energies": "All methods share the terms for nuclear motion: a rigid rotor with B3LYP-D4's unscaled harmonic vibrations, from differences of its forces, with Grimme's free-rotor entropy for modes under about 100 cm⁻¹. Small imaginary wavenumbers, which waters' nearly free turns often give, count as real. The terms include the spin's multiplicity and the symmetry number, which for a complex and its clusters is that of its donors on the nearest ideal polyhedron, halved if it's chiral and its ligand isn't. A linear complex has the whole molecule's, if that is larger. Other forms, conformers and orbital degeneracy aren't counted. Solutes are at 1 mol/L, and water is the pure liquid.", "energies": "Final energies are single points by PySCF, in the def2-TZVPD basis with density fitting, in SMD's continuum of water at 25 °C, with SMD18's radii for Br and I and at least 2 Å for each metal. Elements past Kr have def2's scalar-relativistic core potentials, and there is no other relativity, no spin–orbit coupling and no counterpoise correction. The second continuum is C-PCM, with 1.2 times the van der Waals radii (1.32 Å for H, and at least 2.4 Å for metals) and no surface tensions. The values in a vacuum are on the same structures. There most ions with two or more negative charges don't bind their last electrons, which only the basis holds in. CCSD(T) is a composite estimate of its basis limit in a vacuum, with ωB97M-V's solvation energy added: Hartree–Fock in quadruple zeta, MP2's correlation extrapolated from triple and quadruple zeta (both by PySCF), and Psi4's DLPNO-CCSD(T) less its local MP2 in triple zeta, with its normal cut-offs, but for a tight one on pairs and looser ones on triples. The bases are jun-cc-pV(n+d)Z for H, B to F and Al to Cl, cc-pwCVnZ for the d block, and aug-cc-pwCVnZ less its highest diffuse shell for the heavier p block, with core potentials from Cu on. The d block's outer cores and the heavier p block's d shells are correlated, and other cores are frozen. On 14 small reactions of ours, the local approximation was 0.014 eV (0.6% of their mean size) from canonical CCSD(T) on average, and at most 0.04 eV (3%), and bound every complex a little too weakly.", "water": "With outer waters, a water molecule's chemical potential is the step from (H₂O)₁₂ to (H₂O)₁₃, by the means of about 16 searches of each. Without them, it's that of one molecule in the continuum, at 55.34 mol/L.", "electrons": "The electron is at the standard hydrogen electrode, with H₂ gas at 1 bar calculated in the same method.", "properties": "Charges, spins and Wiberg's bond orders are of ωB97M-V's orbitals in SMD, in intrinsic atomic orbitals that are built on the free atoms' Hartree–Fock orbitals. The frontier levels are that calculation's too, where the lowest empty one is often a diffuse state, and the dipole is about the centre of mass.", "tests": "Of 464 species that were searched again with twice the starts, 13 came out over 14 kJ/mol lower with outer waters, which is 2.5 powers of ten in a constant, and 13 as much higher. The largest fall was 25 kJ/mol. Of 925 searches of outer waters on ions that had several, 1 ended over 25 kJ/mol above their middle one, or the lower of two. Such a stray is left out, but wouldn't be noticed in a complex with a ligand, which nearly always has only one. In 189 reactions with no outer waters, ωB97M-V/def2-QZVPPD was 2.9 kJ/mol from the main method on average (4.2% of their free energies' mean size). In 189 reactions with no outer waters, ωB97M-V by Psi4 was 0.9 kJ/mol from the main method on average (1.3% of their free energies' mean size).", "runs": "The runs below include those on rival forms, whose warnings needn't apply to the forms that are used."}, "results": [{"model": "with 12 outer waters", "equation": "[AsO₃(C₆H₅O₂)]²⁻ + 2 H⁺ + 2 e⁻ ⇌ [AsO(C₆H₄O₂)(OH)]²⁻ + H₂O", "known_error": "Against 76 potentials that were measured, or follow from measured constants, ωB97M-V's values with 12 outer waters were 0.20 V off on average (34% of their mean size), with a mean error of +0.12. The other methods' average misses were: PBE0-D3(BJ) 0.19, r²SCAN-D4 0.31, CCSD(T) 0.08 (on 12). Between like-charged cases that differ only in the ion or the ligand, the 104 changes were off by 35% of their measured mean size, and 96% of the 83 of 0.2 V or more had the right sign. Within one oxidation state, the 46 changes were off by 14% of their measured mean size, and 100% of the 35 of 0.2 V or more had the right sign. The check of ωB97M-V, whose marks were 0.3 V, 50% and 85%, was passed. For the 2 with this case's charges, the mean error was −0.12. For the 4 with this ion, the mean error was −0.14. Too few have this ligand to give an error for those.", "scatter": "Independent searches of one solute's outer waters scatter by about 6 kJ/mol, which here is a standard deviation of about 0.04 in the value.", "standard potential against the hydrogen electrode, in V": {"ωB97M-V": 0.34, "PBE0-D3(BJ)": 0.36, "r²SCAN-D4": 0.31, "CCSD(T)": 0.37}, "agreement": "The 4 methods agree in sign, and span 0.06, or 18% of ωB97M-V's value. They share the structures and the model of the water, whose errors aren't in that spread."}, {"model": "with no outer waters", "equation": "[AsO₃(C₆H₅O₂)]²⁻ + 2 H⁺ + 2 e⁻ ⇌ [AsO(C₆H₄O₂)(OH)]²⁻ + H₂O", "known_error": "Against 76 potentials that were measured, or follow from measured constants, ωB97M-V's values with no outer waters were 0.47 V off on average (83% of their mean size), with a mean error of +0.43. The other methods' average misses were: PBE0-D3(BJ) 0.36, r²SCAN-D4 0.27, LC-ωPBE-D3(BJ) 0.44, CCSD(T) 0.29 (on 12). Between like-charged cases that differ only in the ion or the ligand, the 104 changes were off by 29% of their measured mean size, and 99% of the 83 of 0.2 V or more had the right sign. Within one oxidation state, the 46 changes were off by 18% of their measured mean size, and 100% of the 35 of 0.2 V or more had the right sign. The check of ωB97M-V, whose marks were 0.3 V, 50% and 85%, was missed. For the 2 with this case's charges, the mean error was −0.19. For the 4 with this ion, the mean error was −0.11. Too few have this ligand to give an error for those.", "standard potential against the hydrogen electrode, in V": {"ωB97M-V": 0.26, "PBE0-D3(BJ)": 0.25, "r²SCAN-D4": 0.19, "LC-ωPBE-D3(BJ)": 0.17, "CCSD(T)": 0.3}, "agreement": "The 5 methods agree in sign, and span 0.13, or 50% of ωB97M-V's value. They share the structures and the model of the water, whose errors aren't in that spread.", "in_another_continuum": {"ωB97M-V in C-PCM": 0.25}}], "change_per_unit_of_pH_V": -0.059, "free_energy's_parts_kJ_per_mol, with H₂ as the reductant": {"ωB97M-V energy in a vacuum": -57.6, "ωB97M-V SMD solvation": -8.0, "B3LYP-D4 nuclear motion, with spin and symmetry": 15.8, "total with no outer waters": -49.8, "ωB97M-V change to the model with outer waters": -14.9, "total with 12 outer waters": -64.7}, "species": [{"species": "[AsO₃(C₆H₅O₂)]²⁻", "spin": "singlet", "coordination_number": 4, "shape": "tetrahedral", "bonds_to_the_centre": [{"donor": "phenolic O of C₆H₅O₂", "B3LYP-D4_lengths_Å": [1.851], "ωB97M-V_bond_orders": [0.55]}, {"donor": "O", "B3LYP-D4_lengths_Å": [1.672, 1.675, 1.696], "ωB97M-V_bond_orders": [1.06, 1.05, 0.95]}], "ωB97M-V_charges_e": {"As": 2.06, "C₆H₅O₂": -0.69, "O, on average": -1.12}, "the_ligands'_movable_protons_are_on": {"phenolic O": 1}, "most_positive_proton": {"on": "O", "ωB97M-V_charge_e": 0.375, "B3LYP-D4_bond_length_Å": 1.02}, "ωB97M-V_levels_eV": {"highest filled": -8.156, "lowest empty": 0.965}, "ωB97M-V_dipole_D": 14.15, "ωB97M-V_SMD_solvation_energy_kJ_per_mol": -857.5, "CCSD_T1_diagnostic": 0.0154, "B3LYP-D4_zero_point_energy_kJ_per_mol": 279.5, "symmetry_number": 3, "searched": {"relaxations by the learned potential": 176, "constitutions ranked by DFT": 13, "forms that DFT began to relax": 9}, "B3LYP-D4_harmonic_wavenumbers_cm⁻¹": "32 63 143 189 216 233 286 300 308 333 375 425 497 536 575 595 622 757 771 772 794 820 845 855 882 885 966 1003 1052 1110 1145 1204 1274 1286 1334 1452 1515 1518 1630 1650 2728 3176 3185 3192 3200", "B3LYP-D4_atoms_Å": "As 0.000 0.000 0.000; O -0.521 1.746 0.327; C -1.095 2.110 1.519; C -0.399 2.967 2.380; C -0.989 3.441 3.555; C -2.292 3.048 3.878; C -2.988 2.178 3.036; C -2.405 1.691 1.857; O -3.126 0.862 1.058; H 0.613 3.268 2.097; H -0.433 4.116 4.211; H -2.768 3.412 4.792; H -4.003 1.854 3.281; O -1.496 -0.797 -0.058; O 0.771 0.149 -1.476; O 0.954 -0.446 1.303; H -2.516 0.216 0.557", "its_clusters_with_outer_waters": [{"hydrogen_bonds_given_to_the_outer_waters": 0, "hydrogen_bonds_taken_from_them": 8, "ωB97M-V_charge_on_them_e": -0.61, "B3LYP-D4_bonds_to_the_centre_Å": {"phenolic O of C₆H₅O₂": [1.832], "O": [1.666, 1.682, 1.697]}, "ωB97M-V_chemical_potential_less_that_with_no_outer_waters_kJ_per_mol": -26.8}], "the_first_cluster's_B3LYP-D4_atoms_Å": "As 0.000 0.000 0.000; O -0.320 1.803 -0.041; C -0.842 2.459 1.053; C -0.024 3.315 1.794; C -0.552 4.054 2.856; C -1.908 3.931 3.179; C -2.727 3.063 2.452; C -2.204 2.314 1.392; O -3.033 1.483 0.692; H 1.029 3.395 1.515; H 0.094 4.724 3.427; H -2.332 4.506 4.006; H -3.784 2.947 2.699; O -1.561 -0.640 0.181; O 0.693 -0.298 -1.485; O 0.989 -0.223 1.342; H -2.529 0.670 0.387; O 2.843 1.241 -1.914; H 2.513 1.947 -2.517; H 2.053 0.648 -1.769; O -0.272 0.040 3.741; H -1.145 -0.337 3.488; H 0.218 0.029 2.878; O 1.568 -2.770 2.190; H 1.375 -2.669 3.145; H 1.359 -1.878 1.820; O -0.772 2.943 -2.522; H -0.596 2.557 -1.637; H -1.486 2.368 -2.893; O -2.521 -1.196 2.652; H -2.160 -1.031 1.741; H -3.327 -0.659 2.694; O 3.227 1.369 0.891; H 3.162 1.446 -0.085; H 2.452 0.803 1.120; O -4.431 2.656 -1.381; H -3.977 2.245 -0.609; H -5.358 2.386 -1.298; O 1.703 3.128 -3.609; H 0.765 3.041 -3.291; H 1.698 2.772 -4.510; O -2.655 -1.148 -2.238; H -2.263 -0.997 -1.336; H -3.531 -1.527 -2.071; O 0.921 -2.127 4.897; H 0.458 -1.320 4.549; H 0.214 -2.683 5.260; O -2.909 1.392 -3.339; H -2.809 0.480 -2.976; H -3.531 1.830 -2.714; O 5.062 -0.125 -2.718; H 4.254 0.372 -2.433; H 5.639 -0.117 -1.941"}, {"species": "[AsO(C₆H₄O₂)(OH)]²⁻", "spin": "singlet", "coordination_number": 3, "shape": "trigonal pyramidal", "bonds_to_the_centre": [{"donor": "phenolic O of C₆H₄O₂", "B3LYP-D4_lengths_Å": [1.927], "ωB97M-V_bond_orders": [0.59]}, {"donor": "O", "B3LYP-D4_lengths_Å": [1.702], "ωB97M-V_bond_orders": [1.14]}, {"donor": "OH", "B3LYP-D4_lengths_Å": [1.846], "ωB97M-V_bond_orders": [0.74]}], "ωB97M-V_charges_e": {"As": 1.22, "C₆H₄O₂": -1.44, "OH": -0.6, "O": -1.17}, "most_positive_proton": {"on": "O", "ωB97M-V_charge_e": 0.35, "B3LYP-D4_bond_length_Å": 1.018}, "ωB97M-V_levels_eV": {"highest filled": -7.123, "lowest empty": 1.327}, "ωB97M-V_dipole_D": 7.29, "ωB97M-V_SMD_solvation_energy_kJ_per_mol": -834.8, "CCSD_T1_diagnostic": 0.017, "B3LYP-D4_zero_point_energy_kJ_per_mol": 266.6, "symmetry_number": 0.5, "searched": {"relaxations by the learned potential": 176, "constitutions ranked by DFT": 11, "forms that DFT began to relax": 9}, "B3LYP-D4_harmonic_wavenumbers_cm⁻¹": "46 77 144 185 240 265 275 314 358 415 501 511 555 576 592 609 757 763 773 790 842 869 873 944 982 1050 1105 1140 1197 1259 1270 1317 1326 1464 1503 1595 1622 2798 3152 3163 3168 3186", "B3LYP-D4_atoms_Å": "As 0.000 0.000 0.000; O -0.320 0.785 3.384; C -1.193 -0.201 3.351; C -1.531 -0.939 4.515; C -2.444 -1.999 4.493; C -3.068 -2.368 3.298; C -2.763 -1.655 2.129; C -1.863 -0.584 2.139; O -1.653 0.125 0.984; H -1.042 -0.655 5.452; H -2.666 -2.538 5.420; H -3.780 -3.197 3.267; H -3.237 -1.916 1.178; O 0.880 1.189 1.105; O 0.593 -1.502 0.536; H 0.456 1.076 2.023", "its_clusters_with_outer_waters": [{"hydrogen_bonds_given_to_the_outer_waters": 0, "hydrogen_bonds_taken_from_them": 8, "ωB97M-V_charge_on_them_e": -0.74, "B3LYP-D4_bonds_to_the_centre_Å": {"phenolic O of C₆H₄O₂": [1.894], "O": [1.723], "OH": [1.85]}, "ωB97M-V_chemical_potential_less_that_with_no_outer_waters_kJ_per_mol": -50.7}], "the_first_cluster's_B3LYP-D4_atoms_Å": "As 0.000 0.000 0.000; O -0.930 0.593 3.347; C -1.707 -0.460 3.114; C -2.150 -1.294 4.165; C -2.932 -2.431 3.927; C -3.304 -2.769 2.622; C -2.884 -1.955 1.563; C -2.106 -0.818 1.792; O -1.750 -0.024 0.725; H -1.858 -1.030 5.185; H -3.247 -3.054 4.768; H -3.911 -3.656 2.426; H -3.158 -2.192 0.532; O 0.708 1.000 1.387; O 0.521 -1.577 0.458; H 0.116 0.853 2.205; O -0.803 4.279 5.291; H -1.194 3.904 4.459; H -0.806 5.239 5.160; O 0.576 -2.753 2.841; H 0.508 -2.279 1.961; H -0.243 -2.518 3.307; O 0.332 3.676 1.171; H -0.053 3.863 0.302; H 0.520 2.700 1.161; O -3.268 2.289 0.749; H -2.866 2.696 1.544; H -2.747 1.460 0.650; O 3.300 0.283 1.913; H 2.380 0.599 1.734; H 3.418 -0.439 1.259; O 3.133 -1.973 0.236; H 3.382 -2.048 -0.697; H 2.137 -1.846 0.251; O 2.657 -1.415 4.011; H 1.888 -1.901 3.617; H 2.917 -0.771 3.308; O -0.672 -3.647 -0.763; H -0.232 -2.865 -0.326; H 0.044 -4.099 -1.233; O 1.736 3.052 5.026; H 1.489 2.101 5.121; H 0.885 3.530 5.135; O -1.714 3.123 2.994; H -1.480 2.164 3.151; H -1.016 3.426 2.367; O 0.900 0.415 5.279; H 1.556 -0.220 4.917; H 0.179 0.446 4.588; O 4.235 -3.298 2.451; H 3.807 -2.745 3.135; H 3.884 -2.920 1.615"}], "run_times": ["a search by a learned potential (OrbMol-v2, with a cheap continuum), with single points and forces by B3LYP-D4 in C-PCM water in PySCF, 2 runs (19 to 23 atoms): 570 to 682 s each on 8 vCPUs (AMD EPYC).", "relaxation of the likeliest forms by B3LYP-D4 in C-PCM water, in PySCF, 2 runs (19 to 20 atoms): 561 to 965 s each on 8 vCPUs (AMD EPYC).", "a search by a learned potential (OrbMol-v2, with a cheap continuum), with single points by B3LYP-D4 in C-PCM water in PySCF (3 atoms): 18 s on 8 vCPUs (AMD EPYC).", "relaxation of the likeliest forms by B3LYP-D4 in C-PCM water, in PySCF (3 atoms): 17 s on 4 vCPUs (AMD EPYC).", "vibrations by B3LYP-D4 in C-PCM water, in PySCF, 2 runs (2 to 3 atoms): 5 to 7 s each on 4 vCPUs (AMD EPYC).", "def2-TZVPD single points in PySCF, in four functionals in SMD water, and in ωB97M-V also in C-PCM and a vacuum, 6 runs (2 to 17 atoms): 5 to 719 s each on 4 vCPUs (AMD EPYC, Intel Xeon).", "vibrations by B3LYP-D4 in C-PCM water, in PySCF, 2 runs (16 to 17 atoms): 230 to 246 s each on 16 vCPUs (AMD EPYC).", "a search for forms with more bound waters by a learned potential (OrbMol-v2, with a cheap continuum), with single points by B3LYP-D4 in C-PCM water in PySCF, 2 runs (19 to 23 atoms): 60 to 185 s each on 8 vCPUs (AMD EPYC).", "a search of outer waters by a learned potential (OrbMol-v2, with a cheap continuum), 2 runs (52 to 53 atoms): 1,035 to 1,042 s each on 32 vCPUs (AMD EPYC).", "relaxation with outer waters by B3LYP-D4 in C-PCM water, in PySCF, 2 runs (52 to 53 atoms): 1,447 to 3,406 s each on 16 vCPUs (AMD EPYC).", "vibrations with outer waters by B3LYP-D4 in C-PCM water, in PySCF, 4 runs (52 to 53 atoms): 2,281 to 4,076 s each on 32 vCPUs (AMD EPYC, Intel Xeon).", "def2-TZVPD single points in PySCF, in three functionals in SMD water, 2 runs (52 to 53 atoms): 723 to 1,240 s each on 32 vCPUs (AMD EPYC).", "relaxation by B3LYP-D4 in C-PCM water, in PySCF (2 atoms): 17 s on 4 vCPUs (AMD EPYC)."]}